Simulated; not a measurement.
{"formula": "Nb2FeSi3", "space_group": "P6_3/mmc", "property": "optical response and colour of a metal", "method": {"name": "r²SCAN", "program": "dft", "known_error": "In our tests on 21 metals, its reflectance near 633 nm missed the measured one by 4 percentage points in the median, but by 19 to 28 in copper, TiN and AuAl₂, and in an earlier test by 38 in VN."}, "notes": ["The spectrum is that of independent particles, without local fields or spin–orbit coupling. The free electrons' damping isn't calculated, but taken as 0.1 eV. The transitions between bands are smeared by 0.1 eV, and their lifetimes, which would smooth peaks and dips, are left out.", "A reflectance is a flat surface's at normal incidence, and the colour is that of its mirror reflection in daylight. They and ε are means over polarisations. The film is free-standing and has that mean ε, and the sunlight is AM1.5G. The sphere is far smaller than the wavelength, and a value for a range is a mean over photon energy.", "The lowest plasmon is taken as the first energy at which ε₁ rises through zero with an ε₂ under 2, or under 5 if that zero is sharp. The strongest peak of energy loss can lie far higher. Over 8 eV ε₁ often grazes zero, so the plasmon can be many eV wide, and another zero could have counted. Its energy hasn't been tested against measurement.", "The remaining notes are on the crystal's structure and ground state.", "r²SCAN puts the magnetic metals Cr, Fe and Co too low in energy beside many of their compounds, so one that has been made can seem unstable, most of all where that element is among its competing phases."], "structure": {"cell": {"a": 4.929, "c": 7.488}, "sites": [["Nb", "4f", "1/3", "2/3", 0.0678], ["Fe", "2a", 0, 0, 0], ["Si", "6h", 0.8328, 0.6656, 0.25]], "relaxed_in": "r²SCAN", "starting_structure": "a calculated one from the Open Quantum Materials Database"}, "values": {"unscreened_plasma_energy_of_free_electrons_eV": 2.72, "least_unscreened_plasma_energy_over_polarisations_eV": 2.52, "polarisation_of_plasmon_and_onset": "along c", "lowest_plasmon_eV": 21.67, "interband_onset_eV": null, "reflectance_percent": {"450 nm": 58, "550 nm": 51, "633 nm": 54, "650 nm": 54}, "permittivity_at_633_nm": {"ε1": 12, "ε2": 29}, "interband_ε2": {"0.5 eV": 70, "0.75 eV": 45, "1 eV": 27, "1.25 eV": 21, "1.5 eV": 23, "2 eV": 28, "3 eV": 23, "5 eV": 12}, "colour_CIELAB": {"L*": 77, "a*": 2, "b*": -5, "C*": 5}, "sunlight_absorbed_by_an_opaque_piece_percent": 45, "daylight_through_a_10_nm_film_percent": 16, "width_of_hyperbolic_range_eV": 0.0, "absorption_of_a_small_sphere_in_water_um2_per_um3": {"400 to 700 nm": 7.9, "700 to 1350 nm": 4.3}, "mean_interband_ε2_from_800_to_2500_nm": 34}, "ground_state": {"method": "r²SCAN", "program": "dft", "energy_above_hull_meV_per_atom": 27, "magnetic_order": "none"}, "notes_on_the_results": {"notes": ["The free electrons' plasma energy is 2.72 eV (2.5 across c and 3.1 along c). The plasmon is given for light polarised along c, where the crystal conducts best. That polarisation's ε₁ first rises through zero at 0.49 eV, but with an ε₂ of 62 that is too damped to count as a plasmon. The lowest zero that is sharp, or has little loss, is the plasmon at 21.67 eV.", "Up to 8 eV, the mean ε₂ of the transitions between bands has local peaks of 31 at 2.6 eV and 14 at 6.2 eV. For light polarised along c, the ε₂ of the transitions between bands is already over 1 at 0.3 eV, the lowest energy that is looked at, so no onset is given. A clear window, in which it stays under 1 just above the plasmon, is looked for only where the plasmon lies under 5 eV.", "At 633 nm, by axis, ε is 12 + 22i across c and 12 + 45i along c. Depending on the polarisation, it reflects 50% across c and 63% along c, a contrast of 13 points.", "The absorption of a small sphere of it in water has no strong, clear peak between 0.5 and 5 eV, but rises to 42 μm² per μm³ by 5 eV. The sphere's plasmon needs ε₁ near −3.5 and a small ε₂.", "From 2.61 eV to 4.34 eV, ε₁ is negative for one polarisation and positive for another, and that is the widest of several such stretches. But to count as hyperbolic it has to be larger in size than ε₂ in both, and no such range is 0.05 eV wide. Within that stretch it comes nearest at 3.12 eV, where ε is 5.4 + 20i across c and −8.6 + 25i along c."]}, "run_times": {"this_property": ["r²SCAN single point with independent-particle optics (12 atoms, 486 k-points, 135 bands, k·p interpolation between the k-points): 69 s on 4 vCPUs (AMD EPYC)."]}}